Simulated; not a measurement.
{"material": "LaPdHg", "space_group": "P-62m (189)", "method": "Plane-wave PAW DFT in our DFT code, on a perfect, fully ordered crystal, which may really be disordered, or stable only at another pressure or temperature. The main method, r²SCAN, relaxed it at 0 K within its space group, and searched its primitive cell for a lower electronic or magnetic state. Its Fermi surface is in r²SCAN, PBEsol, LAK (the meta-GGA of Lebeda, Aschebrock and Kümmel), HSE06 and r²SCAN with spin–orbit coupling, all from that structure and any moments, with no further search. Spin–orbit coupling is left out unless it's named. The interpolated bands were cut into sheets at a row of energies, for a thermal mean at 295 K, and Chambers's formula was summed over the electrons' semiclassical orbits on them, without magnetic breakdown. Except in any section on phonons, the scattering isn't calculated. Every state is assumed to have either the same mean free path λ or the same relaxation time, whose size then cancels from the weak-field Hall coefficient. In PBEsol and r²SCAN with spin–orbit coupling the sheets are the program's coarser ones, since the run with the usual ones failed. The Hall tensors for assumed scattering in PBEsol and r²SCAN with spin–orbit coupling, at 295 K, and any bands' parts of them, come instead from further runs, in which our own code summed the weak-field limit of Chambers's formula over the sheets' triangles, with no orbits. Those sheets were cut at the usual accuracy.", "definitions": "The Hall tensor R is that of E = (R B) × J, and is negative for electrons. Its mean is a third of its trace. The Hall density is 1/|eR|, from that mean, and counts the carriers only for a single round pocket. ρλ is the resistivity times an equal path, and its mean is that of the mean conductivity. The Hall mobility is the size of the mean R over the mean resistivity, so in an anisotropic metal it mixes directions. It's left out where the anisotropy is extreme, or puts it above the mobility for every choice of axes. The ballistic conductance is per area of the named plane. x lies along a, y in the plane of a and b, and z at right angles to both.", "tests": "Our tests, as shares of a Hall tensor's largest component (or of 0.5e-10 m³/C, if that is more), for assumed scattering: in the main method, finer meshes and sheets moved about 4,000 metals' tensors at 0 K by a median 0.3%, about one in 100 by over 10%, and the worst by 56%. Our own sum over the triangles stands in for the orbits where the usual sheets failed, where ρλ differs over tenfold between directions, or where the tensors at 0 and 295 K lie very far apart. In PBEsol, VASP with BoltzTraP2 repeated 131 cells of up to 8 atoms within a median 2.5% for equal paths and 5% for equal times, though a tenth were over about 20% off, and the worst 73%. The finer settings moved the mean transverse magnetoresistance at 100 T nm by a median 0.3% of itself and up to 20%, where it's over 0.001%. HSE06's k-mesh is twice as coarse as the others', and neither it nor the phonons' meshes were tested.", "lab_check": "Our Hall coefficients missed their lab check, which was fixed beforehand for equal paths. In 15 nonmagnetic compounds at room temperature, two of them silicides and none an aluminide, the main method's differed from the measured ones by a median 59%, with one sign wrong, and 5 of 14 elements' signs were wrong too. For equal times the compounds' differed by 57%, with no sign wrong. With the phonons' own scattering they differed by 39%, with no sign wrong, in the 14 that gave a value. Most of the measurements are of films or were read off figures, and three doubtful ones were left out. Other studies of three of our worst misses, which we looked for only afterwards, differ from those used by up to tenfold and lie nearer to ours, so these figures may overstate our errors up to twofold.", "series": ["Crystals in P-62m with 3 La, 1+2 Pd and 3 X in the primitive cell: Hall coefficients"], "doubts": ["Some of these results are doubtful; see the notes after them."], "with_the_phonons'_scattering": "Its phonons weren't calculated, so its stability is unchecked too.", "Hall_coefficient_at_295_K_for_assumed_scattering_1e-10_m3_C": {"r²SCAN": {"equal_mean_free_paths": {"field along a": -0.574, "field along c": -0.98, "mean": -0.709}, "equal_relaxation_times": {"field along a": -2.79, "field along c": -0.185, "mean": -1.92}}, "PBEsol": {"equal_mean_free_paths": {"field along a": -0.724, "field along c": -1.75, "mean": -1.06}, "equal_relaxation_times": {"field along a": -2.69, "field along c": -0.792, "mean": -2.06}}, "LAK": {"equal_mean_free_paths": {"field along a": -0.263, "field along c": -0.75, "mean": -0.426}, "equal_relaxation_times": {"field along a": -3.07, "field along c": 0.312, "mean": -1.95}}, "HSE06": {"equal_mean_free_paths": {"field along a": 0.896, "field along c": -2.44, "mean": -0.214}, "equal_relaxation_times": {"field along a": -2.02, "field along c": -3.57, "mean": -2.54}}, "r²SCAN with spin–orbit coupling": {"equal_mean_free_paths": {"field along a": -0.345, "field along c": 5.43, "mean": 1.58}, "equal_relaxation_times": {"field along a": -2.64, "field along c": 3.89, "mean": -0.465}}}, "its_mean_for_equal_paths": {"sign": "The methods disagree on its sign.", "range_across_methods_1e-10_m3_C": 2.64, "as_percent_of_their_mean_size": 330.0, "equal_times_give_the_opposite_sign_in": ["r²SCAN with spin–orbit coupling"]}, "from_that_mean": {"r²SCAN": {"sign": "as of electrons", "Hall_density_1e22_per_cm3": 8.8, "Hall_density_per_atom": 2.09, "Hall_mobility_for_each_nm_of_path_cm2_V_s": 0.408}, "PBEsol": {"sign": "as of electrons", "Hall_density_1e22_per_cm3": 5.86, "Hall_density_per_atom": 1.39, "Hall_mobility_for_each_nm_of_path_cm2_V_s": 0.622}, "LAK": {"sign": "as of electrons", "Hall_density_1e22_per_cm3": 14.7, "Hall_density_per_atom": 3.49, "Hall_mobility_for_each_nm_of_path_cm2_V_s": 0.239}}, "by_band_in_r²SCAN_for_equal_paths": {"about": "The bands near the Fermi level, upwards in energy, but for those with next to no part. Two that a screw axis sticks together on a face of the zone count as one.", "bands": [{"percent_of_the_conductivity": 28.0, "part_of_the_mean_Hall_coefficient_1e-10_m3_C": 2.19}, {"percent_of_the_conductivity": 34.3, "part_of_the_mean_Hall_coefficient_1e-10_m3_C": -1.96}, {"percent_of_the_conductivity": 22.3, "part_of_the_mean_Hall_coefficient_1e-10_m3_C": -0.383}, {"percent_of_the_conductivity": 15.4, "part_of_the_mean_Hall_coefficient_1e-10_m3_C": -0.498}, {"percent_of_the_conductivity": 0.1, "part_of_the_mean_Hall_coefficient_1e-10_m3_C": -0.058}]}, "magnetoresistance": {"about": "The rise of the resistivity in a field, in % and to no finer than 0.001, for equal paths. It depends only on the field times the path. A mean is over fields and currents along x, y and z. These values have no lab check.", "transverse_mean": {"r²SCAN": {"100 T nm": 2.8, "1000 T nm": 67.0}, "PBEsol": {"100 T nm": 2.9, "1000 T nm": 68.0}, "LAK": {"100 T nm": 2.8, "1000 T nm": 66.0}, "HSE06": {"100 T nm": 2.9, "1000 T nm": 67.0}, "r²SCAN with spin–orbit coupling": {"100 T nm": 2.9, "1000 T nm": 59.0}}, "longitudinal_mean": {"r²SCAN": {"100 T nm": 1.3, "1000 T nm": 26.0}, "PBEsol": {"100 T nm": 1.4, "1000 T nm": 27.0}, "LAK": {"100 T nm": 1.2, "1000 T nm": 25.0}, "HSE06": {"100 T nm": 1.2, "1000 T nm": 26.0}, "r²SCAN with spin–orbit coupling": {"100 T nm": 1.4, "1000 T nm": 25.0}}, "in_r²SCAN_at_100_T_nm": {"field along x": {"current along x": 1.8, "current along y": 3.6, "current along z": 0.97}, "field along y": {"current along x": 3.7, "current along y": 1.7, "current along z": 0.97}, "field along z": {"current along x": 3.9, "current along y": 3.9, "current along z": 0.41}}}, "Fermi_surface": {"r²SCAN": {"rho_lambda_1e-16_ohm_m2": {"along a": 22.7, "along c": 11.9, "mean": 17.4}, "mean_speed_1e5_m_s": 4.24, "ballistic_conductance_1e15_S_m2": {"(0001)": 0.533, "(10-10)": 0.351, "(11-20)": 0.353, "(10-11)": 0.507}}, "PBEsol": {"rho_lambda_1e-16_ohm_m2": {"along a": 21.8, "along c": 12.0, "mean": 17.1}, "mean_speed_1e5_m_s": 4.05, "ballistic_conductance_1e15_S_m2": {"(0001)": 0.532, "(10-10)": 0.362, "(11-20)": 0.364, "(10-11)": 0.509}}, "LAK": {"rho_lambda_1e-16_ohm_m2": {"along a": 23.7, "along c": 11.9, "mean": 17.8}, "mean_speed_1e5_m_s": 4.22, "ballistic_conductance_1e15_S_m2": {"(0001)": 0.53, "(10-10)": 0.34, "(11-20)": 0.342, "(10-11)": 0.499}}, "HSE06": {"rho_lambda_1e-16_ohm_m2": {"along a": 24.9, "along c": 11.8, "mean": 18.2}, "mean_speed_1e5_m_s": 4.94, "ballistic_conductance_1e15_S_m2": {"(0001)": 0.532, "(10-10)": 0.329, "(11-20)": 0.33, "(10-11)": 0.496}}, "r²SCAN with spin–orbit coupling": {"rho_lambda_1e-16_ohm_m2": {"along a": 27.4, "along c": 11.9, "mean": 19.1}, "mean_speed_1e5_m_s": 3.94, "ballistic_conductance_1e15_S_m2": {"(0001)": 0.521, "(10-10)": 0.302, "(11-20)": 0.302, "(10-11)": 0.483}}}, "at_0_K": {"Hall_coefficient_1e-10_m3_C": {"r²SCAN": {"equal_mean_free_paths": {"field along a": 0.63, "field along c": -0.505, "mean": 0.252}, "equal_relaxation_times": {"field along a": -2.74, "field along c": 0.046, "mean": -1.81}}}, "largest_change_of_a_component_with_finer_meshes_and_sheets_in_r²SCAN": {"equal_mean_free_paths": {"1e-10_m3_C": 0.022, "percent_of_the_largest_component": 3.5}, "equal_relaxation_times": {"1e-10_m3_C": 0.048, "percent_of_the_largest_component": 1.7}}}, "copper_calculated_likewise": {"Hall_coefficient_at_295_K_1e-10_m3_C": {"with_the_phonons'_scattering": {"r²SCAN": -0.399, "PBEsol": -0.389, "RPBE": -0.477}, "equal_mean_free_paths": {"r²SCAN": -0.357, "PBEsol": -0.358, "LAK": -0.35, "HSE06": -0.375}, "equal_relaxation_times": {"r²SCAN": -0.452, "PBEsol": -0.453, "LAK": -0.444, "HSE06": -0.472}}, "transverse_magnetoresistance_at_100_T_nm_percent": {"r²SCAN": 0.027, "PBEsol": 0.027, "LAK": 0.027, "HSE06": 0.028}}, "structure_in_r²SCAN": {"conventional_cell": {"lengths_A": [7.8283, 7.8283, 4.035], "angles_deg": [90.0, 90.0, 120.0]}, "primitive_vectors_A": [[7.8283, 0.0, 0.0], [-3.9141, 6.7795, 0.0], [0.0, 0.0, 4.035]], "fractional_sites": [["La", 0.4009, 0.0, 0.0], ["La", 0.0, 0.4009, 0.0], ["La", 0.5991, 0.5991, 0.0], ["Pd", 0.0, 0.0, 0.0], ["Pd", 0.3333, 0.6667, 0.5], ["Pd", 0.6667, 0.3333, 0.5], ["Hg", 0.7411, 0.0, 0.5], ["Hg", 0.0, 0.7411, 0.5], ["Hg", 0.2589, 0.2589, 0.5]]}, "notes_on_the_results": {"doubts": ["In r²SCAN its bands' parts of the mean Hall coefficient for equal paths nearly cancel, so unequal scattering could change even its sign.", "In PBEsol the Hall tensor's terms change sharply with energy, which our row of energies may not resolve, so at 295 K it may be 10% off or more."]}, "run_times": ["r²SCAN relaxation of the crystal, with a search for lower electronic states, in our DFT code (9 atoms): 299 s on 32 vCPUs (Intel Xeon).", "r²SCAN Fermi sheets at 295 K, with their orbits in a magnetic field, in our DFT code (9 atoms): 634 s on 16 vCPUs (AMD EPYC).", "r²SCAN Fermi sheets at 0 K, with their orbits in a magnetic field, in our DFT code, 2 runs (9 atoms): 48 to 62 s each on 16 vCPUs (Intel Xeon).", "PBEsol Fermi sheets at 295 K, with their orbits in a magnetic field, in our DFT code, in which at least one calculation stopped for want of memory: 148 s on 16 vCPUs (Intel Xeon).", "PBEsol Fermi sheets at 295 K, with their orbits in a magnetic field, in our DFT code (9 atoms): 66 s on 16 vCPUs (Intel Xeon).", "LAK Fermi sheets at 295 K, with their orbits in a magnetic field, in our DFT code (9 atoms): 202 s on 16 vCPUs (AMD EPYC).", "HSE06 Fermi sheets at 295 K, with their orbits in a magnetic field, in our DFT code (9 atoms): 626 s on 16 vCPUs (Intel Xeon).", "r²SCAN with spin–orbit coupling Fermi sheets at 295 K, with their orbits in a magnetic field, in our DFT code, in which at least one calculation stopped for want of memory: 751 s on 16 vCPUs (Intel Xeon).", "r²SCAN with spin–orbit coupling Fermi sheets at 295 K, with their orbits in a magnetic field, in our DFT code (9 atoms): 161 s on 16 vCPUs (Intel Xeon).", "PBEsol Fermi sheets at 295 K, for the sum over their triangles, in our DFT code (9 atoms): 219 s on 16 vCPUs (AMD EPYC).", "r²SCAN with spin–orbit coupling Fermi sheets at 295 K, for the sum over their triangles, in our DFT code (9 atoms): 744 s on 16 vCPUs (AMD EPYC)."]}